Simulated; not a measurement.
{"material": "TaPtTe5", "space_group": "Cmcm (63)", "method": "Plane-wave PAW DFT in our DFT code, on a perfect, fully ordered crystal, which may really be disordered, or stable only at another pressure or temperature. The main method, r²SCAN, relaxed it at 0 K within its space group, and searched its primitive cell for a lower electronic or magnetic state. Its Fermi surface is in r²SCAN, PBEsol, LAK (the meta-GGA of Lebeda, Aschebrock and Kümmel), HSE06 and r²SCAN with spin–orbit coupling, all from that structure and any moments, with no further search. Spin–orbit coupling is left out unless it's named. The interpolated bands were cut into sheets at a row of energies, for a thermal mean at 295 K, and Chambers's formula was summed over the electrons' semiclassical orbits on them, without magnetic breakdown. Except in any section on phonons, the scattering isn't calculated. Every state is assumed to have either the same mean free path λ or the same relaxation time, whose size then cancels from the weak-field Hall coefficient. In r²SCAN with spin–orbit coupling the sheets are the program's coarser ones, since the run with the usual ones failed. The Hall tensors for assumed scattering in r²SCAN, PBEsol, LAK, HSE06 and r²SCAN with spin–orbit coupling, at 295 and 0 K, and any bands' parts of them, come instead from further runs, in which our own code summed the weak-field limit of Chambers's formula over the sheets' triangles, with no orbits. Those sheets were cut at the usual accuracy.", "definitions": "The Hall tensor R is that of E = (R B) × J, and is negative for electrons. Its mean is a third of its trace. The Hall density is 1/|eR|, from that mean, and counts the carriers only for a single round pocket. ρλ is the resistivity times an equal path, and its mean is that of the mean conductivity. The Hall mobility is the size of the mean R over the mean resistivity, so in an anisotropic metal it mixes directions. It's left out where the anisotropy is extreme, or puts it above the mobility for every choice of axes. The ballistic conductance is per area of the named plane. x lies along a, y in the plane of a and b, and z at right angles to both.", "tests": "Our tests, as shares of a Hall tensor's largest component (or of 0.5e-10 m³/C, if that is more), for assumed scattering: in the main method, finer meshes and sheets moved about 4,000 metals' tensors at 0 K by a median 0.3%, about one in 100 by over 10%, and the worst by 56%. Our own sum over the triangles stands in for the orbits where the usual sheets failed, where ρλ differs over tenfold between directions, or where the tensors at 0 and 295 K lie very far apart. In PBEsol, VASP with BoltzTraP2 repeated 131 cells of up to 8 atoms within a median 2.5% for equal paths and 5% for equal times, though a tenth were over about 20% off, and the worst 73%. The finer settings moved the mean transverse magnetoresistance at 100 T nm by a median 0.3% of itself and up to 20%, where it's over 0.001%. HSE06's k-mesh is twice as coarse as the others', and neither it nor the phonons' meshes were tested.", "lab_check": "Our Hall coefficients missed their lab check, which was fixed beforehand for equal paths. In 15 nonmagnetic compounds at room temperature, two of them silicides and none an aluminide, the main method's differed from the measured ones by a median 59%, with one sign wrong, and 5 of 14 elements' signs were wrong too. For equal times the compounds' differed by 57%, with no sign wrong. With the phonons' own scattering they differed by 39%, with no sign wrong, in the 14 that gave a value. Most of the measurements are of films or were read off figures, and three doubtful ones were left out. Other studies of three of our worst misses, which we looked for only afterwards, differ from those used by up to tenfold and lie nearer to ours, so these figures may overstate our errors up to twofold.", "doubts": ["Dispersion may matter to its structure, and was left out, so any weakly bound layers or chains may lie too far apart.", "Some of these results are doubtful; see the notes after them."], "with_the_phonons'_scattering": "Its phonons weren't calculated, so its stability is unchecked too.", "Hall_coefficient_at_295_K_for_assumed_scattering_1e-10_m3_C": {"r²SCAN": {"equal_mean_free_paths": {"field along a": 49.6, "field along b": 7.54, "field along c": 11.7, "mean": 23.0}, "equal_relaxation_times": {"field along a": 24.8, "field along b": 4.58, "field along c": 2.78, "mean": 10.7}}, "PBEsol": {"equal_mean_free_paths": {"field along a": 9.13, "field along b": 8.64, "field along c": 8.46, "mean": 8.74}, "equal_relaxation_times": {"field along a": 0.896, "field along b": 5.82, "field along c": 2.4, "mean": 3.04}}, "LAK": {"equal_mean_free_paths": {"field along a": 49.8, "field along b": 7.7, "field along c": 14.3, "mean": 23.9}, "equal_relaxation_times": {"field along a": 24.2, "field along b": 4.27, "field along c": 5.28, "mean": 11.2}}, "HSE06": {"equal_mean_free_paths": {"field along a": 58.9, "field along b": 7.27, "field along c": 9.66, "mean": 25.3}, "equal_relaxation_times": {"field along a": 29.5, "field along b": 3.53, "field along c": 0.021, "mean": 11.0}}, "r²SCAN with spin–orbit coupling": {"equal_mean_free_paths": {"field along a": 14.9, "field along b": 12.0, "field along c": 2.56, "mean": 9.8}, "equal_relaxation_times": {"field along a": -1.34, "field along b": 6.09, "field along c": -11.4, "mean": -2.23}}}, "its_mean_for_equal_paths": {"sign": "All 5 methods with a value have it positive, though they share that assumption.", "range_across_methods_1e-10_m3_C": 16.6, "as_percent_of_their_mean_size": 91.0, "equal_times_give_the_opposite_sign_in": ["r²SCAN with spin–orbit coupling"]}, "from_that_mean": {"r²SCAN": {"sign": "as of holes", "Hall_density_1e22_per_cm3": 0.272, "Hall_density_per_atom": 0.0806}, "PBEsol": {"sign": "as of holes", "Hall_density_1e22_per_cm3": 0.714, "Hall_density_per_atom": 0.212, "Hall_mobility_for_each_nm_of_path_cm2_V_s": 2.16}, "LAK": {"sign": "as of holes", "Hall_density_1e22_per_cm3": 0.261, "Hall_density_per_atom": 0.0774}, "HSE06": {"sign": "as of holes", "Hall_density_1e22_per_cm3": 0.247, "Hall_density_per_atom": 0.0732}}, "by_band_in_r²SCAN_for_equal_paths": {"about": "The bands near the Fermi level, upwards in energy, but for those with next to no part. Two that a screw axis sticks together on a face of the zone count as one.", "bands": [{"percent_of_the_conductivity": 39.5, "part_of_the_mean_Hall_coefficient_1e-10_m3_C": 0.531}, {"percent_of_the_conductivity": 60.5, "part_of_the_mean_Hall_coefficient_1e-10_m3_C": 22.4}]}, "magnetoresistance": {"about": "The rise of the resistivity in a field, in % and to no finer than 0.001, for equal paths. It depends only on the field times the path. A mean is over fields and currents along x, y and z. These values have no lab check.", "transverse_mean": {"r²SCAN": {"100 T nm": 2.4, "1000 T nm": 60.0}, "PBEsol": {"100 T nm": 2.7, "1000 T nm": 60.0}, "LAK": {"100 T nm": 2.4, "1000 T nm": 61.0}, "HSE06": {"100 T nm": 2.7, "1000 T nm": 65.0}, "r²SCAN with spin–orbit coupling": {"100 T nm": 2.6, "1000 T nm": 81.0}}, "longitudinal_mean": {"r²SCAN": {"100 T nm": 1.1, "1000 T nm": 14.0}, "PBEsol": {"100 T nm": 1.2, "1000 T nm": 13.0}, "LAK": {"100 T nm": 1.1, "1000 T nm": 14.0}, "HSE06": {"100 T nm": 1.4, "1000 T nm": 16.0}, "r²SCAN with spin–orbit coupling": {"100 T nm": 0.98, "1000 T nm": 11.0}}, "in_r²SCAN_at_100_T_nm": {"field along x": {"current along x": 0.13, "current along y": 4.3, "current along z": 2.0}, "field along y": {"current along x": 2.2, "current along y": 2.9, "current along z": 3.8}, "field along z": {"current along x": 0.38, "current along y": 1.9, "current along z": 0.37}}}, "Fermi_surface": {"r²SCAN": {"rho_lambda_1e-16_ohm_m2": {"along a": 23.6, "along b": 505.0, "along c": 34.9, "mean": 41.2}, "mean_speed_1e5_m_s": 7.75, "ballistic_conductance_1e15_S_m2": {"(001)": 0.203, "(100)": 0.253, "(010)": 0.0348, "(110)": 0.246, "(101)": 0.252, "(011)": 0.139, "(111)": 0.244}}, "PBEsol": {"rho_lambda_1e-16_ohm_m2": {"along a": 24.1, "along b": 404.0, "along c": 33.2, "mean": 40.5}, "mean_speed_1e5_m_s": 7.27, "ballistic_conductance_1e15_S_m2": {"(001)": 0.21, "(100)": 0.25, "(010)": 0.0427, "(110)": 0.242, "(101)": 0.25, "(011)": 0.144, "(111)": 0.242}}, "LAK": {"rho_lambda_1e-16_ohm_m2": {"along a": 23.5, "along b": 523.0, "along c": 36.0, "mean": 41.5}, "mean_speed_1e5_m_s": 7.94, "ballistic_conductance_1e15_S_m2": {"(001)": 0.199, "(100)": 0.254, "(010)": 0.0335, "(110)": 0.247, "(101)": 0.252, "(011)": 0.136, "(111)": 0.245}}, "HSE06": {"rho_lambda_1e-16_ohm_m2": {"along a": 23.0, "along b": 571.0, "along c": 40.6, "mean": 42.9}, "mean_speed_1e5_m_s": 8.93, "ballistic_conductance_1e15_S_m2": {"(001)": 0.183, "(100)": 0.256, "(010)": 0.0294, "(110)": 0.249, "(101)": 0.253, "(011)": 0.125, "(111)": 0.246}}, "r²SCAN with spin–orbit coupling": {"rho_lambda_1e-16_ohm_m2": {"along a": 24.8, "along b": 472.0, "along c": 41.8, "mean": 45.2}, "mean_speed_1e5_m_s": 6.3, "ballistic_conductance_1e15_S_m2": {"(001)": 0.17, "(100)": 0.237, "(010)": 0.0383, "(110)": 0.23, "(101)": 0.235, "(011)": 0.118, "(111)": 0.228}}}, "at_0_K": {"Hall_coefficient_1e-10_m3_C": {"r²SCAN": {"equal_mean_free_paths": {"field along a": 56.4, "field along b": 8.24, "field along c": 14.6, "mean": 26.4}, "equal_relaxation_times": {"field along a": 26.3, "field along b": 4.6, "field along c": 3.89, "mean": 11.6}}, "PBEsol": {"equal_mean_free_paths": {"field along a": 13.8, "field along b": 10.0, "field along c": 8.93, "mean": 10.9}, "equal_relaxation_times": {"field along a": 3.87, "field along b": 6.27, "field along c": 2.93, "mean": 4.36}}, "LAK": {"equal_mean_free_paths": {"field along a": 56.1, "field along b": 8.13, "field along c": 15.6, "mean": 26.6}, "equal_relaxation_times": {"field along a": 25.2, "field along b": 4.24, "field along c": 6.28, "mean": 11.9}}, "HSE06": {"equal_mean_free_paths": {"field along a": 40.7, "field along b": 6.45, "field along c": 10.7, "mean": 19.3}, "equal_relaxation_times": {"field along a": 22.2, "field along b": 3.26, "field along c": 0.253, "mean": 8.58}}, "r²SCAN with spin–orbit coupling": {"equal_mean_free_paths": {"field along a": 21.2, "field along b": 12.4, "field along c": 1.71, "mean": 11.8}, "equal_relaxation_times": {"field along a": -0.801, "field along b": 5.95, "field along c": -12.0, "mean": -2.28}}}, "largest_change_of_a_component_with_finer_meshes_and_sheets_in_r²SCAN": {"equal_mean_free_paths": {"1e-10_m3_C": 0.14, "percent_of_the_largest_component": 0.3}, "equal_relaxation_times": {"1e-10_m3_C": 0.027, "percent_of_the_largest_component": 0.1}}}, "copper_calculated_likewise": {"Hall_coefficient_at_295_K_1e-10_m3_C": {"with_the_phonons'_scattering": {"r²SCAN": -0.399, "PBEsol": -0.389, "RPBE": -0.477}, "equal_mean_free_paths": {"r²SCAN": -0.357, "PBEsol": -0.358, "LAK": -0.35, "HSE06": -0.375}, "equal_relaxation_times": {"r²SCAN": -0.452, "PBEsol": -0.453, "LAK": -0.444, "HSE06": -0.472}}, "transverse_magnetoresistance_at_100_T_nm_percent": {"r²SCAN": 0.027, "PBEsol": 0.027, "LAK": 0.027, "HSE06": 0.028}}, "structure_in_r²SCAN": {"conventional_cell": {"lengths_A": [3.7787, 14.1315, 15.5473], "angles_deg": [90.0, 90.0, 90.0]}, "primitive_vectors_A": [[1.8894, -7.0658, 0.0], [1.8894, 7.0658, 0.0], [0.0, 0.0, 15.5473]], "fractional_sites": [["Pt", 0.0, 0.0, 0.0], ["Pt", 0.0, 0.0, 0.5], ["Ta", 0.5077, 0.4923, 0.25], ["Ta", 0.4923, 0.5077, 0.75], ["Te", 0.1589, 0.8411, 0.25], ["Te", 0.8411, 0.1589, 0.75], ["Te", 0.9023, 0.0977, 0.1483], ["Te", 0.0977, 0.9023, 0.6483], ["Te", 0.9023, 0.0977, 0.3517], ["Te", 0.0977, 0.9023, 0.8517], ["Te", 0.6025, 0.3975, 0.0812], ["Te", 0.3975, 0.6025, 0.5812], ["Te", 0.6025, 0.3975, 0.4188], ["Te", 0.3975, 0.6025, 0.9188]]}, "notes_on_the_results": {"doubts": ["In HSE06 the program warned of a possible lower state, with a gap or unpaired spins, though true metals can get that warning too. None was searched for.", "In r²SCAN its ρλ differs 21-fold between directions, so a polycrystal's Hall coefficient can lie far from this mean.", "In r²SCAN, LAK and HSE06 it conducts so poorly in some direction that the Hall components with the current or the Hall voltage along it, and so their mean, may be numerically unsure."]}, "run_times": ["r²SCAN relaxation of the crystal, with a search for lower electronic states, in our DFT code (14 atoms): 1,227 s on 32 vCPUs (Intel Xeon).", "r²SCAN Fermi sheets at 295 K, with their orbits in a magnetic field, in our DFT code (14 atoms): 283 s on 16 vCPUs (Intel Xeon).", "r²SCAN Fermi sheets at 0 K, with their orbits in a magnetic field, in our DFT code, 2 runs (14 atoms): 102 to 382 s each on 16 vCPUs (Intel Xeon).", "PBEsol Fermi sheets at 295 K, with their orbits in a magnetic field, in our DFT code (14 atoms): 317 s on 16 vCPUs (Intel Xeon).", "PBEsol Fermi sheets at 0 K, with their orbits in a magnetic field, in our DFT code (14 atoms): 153 s on 16 vCPUs (Intel Xeon).", "LAK Fermi sheets at 295 K, with their orbits in a magnetic field, in our DFT code (14 atoms): 290 s on 16 vCPUs (Intel Xeon).", "LAK Fermi sheets at 0 K, with their orbits in a magnetic field, in our DFT code (14 atoms): 74 s on 16 vCPUs (AMD EPYC).", "HSE06 Fermi sheets at 295 K, with their orbits in a magnetic field, in our DFT code (14 atoms): 547 s on 16 vCPUs (Intel Xeon).", "HSE06 Fermi sheets at 0 K, with their orbits in a magnetic field, in our DFT code (14 atoms): 315 s on 16 vCPUs (Intel Xeon).", "r²SCAN with spin–orbit coupling Fermi sheets at 295 K, with their orbits in a magnetic field, in our DFT code, in which at least one calculation stopped for want of memory, 2 runs: 179 to 311 s each on 16 vCPUs (AMD EPYC, AMD EPYC 9755).", "r²SCAN with spin–orbit coupling Fermi sheets at 295 K, with their orbits in a magnetic field, in our DFT code (14 atoms): 128 s on 32 vCPUs (AMD EPYC).", "r²SCAN with spin–orbit coupling Fermi sheets at 0 K, with their orbits in a magnetic field, in our DFT code, in which at least one calculation stopped for want of memory: 249 s on 16 vCPUs (AMD EPYC).", "r²SCAN with spin–orbit coupling Fermi sheets at 0 K, with their orbits in a magnetic field, in our DFT code (14 atoms): 779 s on 32 vCPUs (Intel Xeon).", "r²SCAN Fermi sheets at 295 K, for the sum over their triangles, in our DFT code (14 atoms): 411 s on 16 vCPUs (Intel Xeon).", "PBEsol Fermi sheets at 295 K, for the sum over their triangles, in our DFT code (14 atoms): 150 s on 16 vCPUs (AMD EPYC).", "LAK Fermi sheets at 295 K, for the sum over their triangles, in our DFT code (14 atoms): 279 s on 16 vCPUs (AMD EPYC).", "HSE06 Fermi sheets at 295 K, for the sum over their triangles, in our DFT code (14 atoms): 948 s on 16 vCPUs (Intel Xeon).", "r²SCAN with spin–orbit coupling Fermi sheets at 295 K, for the sum over their triangles, in our DFT code, in which at least one calculation stopped for want of memory: 142 s on 16 vCPUs (AMD EPYC).", "r²SCAN with spin–orbit coupling Fermi sheets at 295 K, for the sum over their triangles, in our DFT code (14 atoms): 2,285 s on 32 vCPUs (Intel Xeon).", "r²SCAN Fermi sheets at 0 K, for the sum over their triangles, in our DFT code (14 atoms): 296 s on 16 vCPUs (Intel Xeon)."]}